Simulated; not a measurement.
{"formula": "GdFe3(BO3)4", "space_group": "R32", "property": "the gap and the moments in a hybrid functional", "method": {"name": "a hybrid functional, starting from the crystal as relaxed in r²SCAN+U (U = 2.5 eV on Fe)", "program": "dft", "settings": {"hybrid": "B3LYP"}, "run_in": "B3LYP", "as_run": ["The DFT code calculated the crystal as relaxed in r²SCAN+U, with no atom moved and in its magnetic order, in B3LYP, which has 20% exact exchange at every range, with parameters fitted to molecules."], "in_general": "Bands and any moments are made self-consistent in the hybrid from the ground state's magnetic order, with atoms held and without spin–orbit coupling. The less a crystal screens, the more exact exchange it needs. In our tests against 125 nonmagnetic solids' measured gaps, HSE06 was mostly nearer where PBE0 gave under 5 eV, which averaged 0.5 too wide. PBE0 was nearer above. Beyond 6.5 eV both fell short. The DFT code gives the levels and the moments, and our own scripts find the band edges among them."}, "notes": ["The DFT code calculated the crystal as relaxed in r²SCAN+U, with no atom moved and in its magnetic order, in B3LYP, which has 20% exact exchange at every range, with parameters fitted to molecules."], "values": {"band_gap_by_B3LYP_in_eV": 3.7}, "structure": {"cell": {"a": 9.578, "c": 7.6}, "sites": [["Gd", "3a", 0, 0, 0], ["Fe", "9d", 0.5488, 0, 0], ["B", "3b", 0, 0, 0.5], ["B", "9e", 0.4489, 0, 0.5], ["O", "9e", 0.5923, 0, 0.5], ["O", "9e", 0.8562, 0, 0.5], ["O", "18f", 0.0237, 0.2112, 0.1826]], "relaxed_in": "r²SCAN+U (U = 2.5 eV on Fe)", "starting_structure": "a measured one from the Crystallography Open Database"}, "notes_on_the_results": {"notes": ["Band gap (B3LYP): 3.70 eV, indirect. The least direct gap is 3.72 eV. That is in the zone of the magnetic cell, which is twice as large as the crystal's primitive cell and folds its bands. r²SCAN+U's own gap is 2.67 eV, and its least direct gap is 2.69 eV.", "Moments in B3LYP: Gd 6.90 (6.90 before), Fe 4.02 (4.04 before) μB, with a net moment of 0.00 μB per formula unit."]}, "run_times": {"this_calculation": ["B3LYP single point with band energies (40 atoms, 3×3×3 k-mesh, bands at 3 k-points, spin-polarised): 1.8 min on 16 vCPUs (AMD EPYC)."]}}